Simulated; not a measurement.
{"formula": "Na3NpSb3Se8", "space_group": "R-3m", "property": "Mössbauer parameters", "of": {"nucleus": "121Sb"}, "method": {"name": "r²SCAN+rVV10", "program": "dft", "known_error": "In our tests its isomer shifts missed 16 measured ones by 0.5 mm/s on average, and its quadrupole couplings missed 83 measured ones of various elements, three of them Sb's, by 10% in the median."}, "notes": ["The parameters are for atoms at rest. Velocities are for the γ ray of 37.13 keV. The coupling is eQVzz, for the ground level's tabulated quadrupole moment Q of −543 mb (Stone, IAEA, INDC(NDS)-0833, 2021).", "The hyperfine field rests on the calculated magnetic order, leaves out its orbital and dipolar parts, and isn't given as a value. At Sb in Pd₂MnSb it was 15% too large (Phys. Rev. C 13, OSTI 7362589).", "The isomer shift is against InSb, from the density at the nucleus by a straight line that is fitted to the measured shifts of 16 sites. In our tests that line put InSb itself at +0.47 mm/s, and not at zero. How well it ranks similar crystals hasn't been tested.", "Spin–orbit coupling is left out, which can move the gradients at and beside Np and Sb. In our tests it moved some heavy elements' by next to nothing, and Bi's in Bi₂Se₃ by over half.", "The gradients are those of the magnetic state, whose order, uneven filling of the orbitals or slight distortion can give a site a gradient or an asymmetry that the structure's symmetry forbids.", "The remaining notes are on the crystal's structure and ground state.", "A partly filled 5f shell has several states in r²SCAN, and a calculation can end in one that is up to 0.1 eV per atom above the lowest, with another gap and another ranking of the magnetic orders.", "The ground state's moments on neptunium are the spins alone, without the orbital moments that spin–orbit coupling brings. The real moments on neptunium, and their order, may be quite different, or they may vanish.", "r²SCAN puts the filled 5f levels of neptunium too high and the empty ones too low, so the real gap may be much wider than r²SCAN's.", "The ground state leaves out spin–orbit coupling, which may narrow its gap.", "r²SCAN+rVV10 can choose the wrong magnetic order, or give one to a crystal that really has none."], "values": {"sites": {"Sb": {"isomer_shift_mm_per_s": -8.29, "quadrupole_coupling_mm_per_s": 1.1, "Vzz_1e21_V_per_m2": -2.5, "asymmetry": 0.54, "Vzz_axis": "at 48° to its shortest bond (to Se)", "contact_hyperfine_field_T": null}}}, "structure": {"cell": {"a": 8.235, "c": 20.756}, "sites": [["Na", "9d", 0.5, 0, 0.5], ["Np", "3a", 0, 0, 0], ["Sb", "9e", 0.5, 0, 0], ["Se", "6c", 0, 0, 0.2542], ["Se", "18h", 0.1643, 0.8357, 0.0765]], "relaxed_in": "r²SCAN+rVV10", "starting_structure": "a calculated one from the Alexandria database"}, "ground_state": {"method": "r²SCAN+rVV10", "program": "dft", "energy_above_hull_meV_per_atom": 36, "magnetic_order": "antiferromagnetic"}, "notes_on_the_results": {"notes": ["At Sb the calculation gives a contact hyperfine field of size 0.0 to 9.1 T.", "By Löwdin's projections, Sb's valence shell holds 1.95 s and 2.34 p electrons, of which the p orbital along the axis of Vzz holds 0.79 electrons, and the two across it 0.77 each on average. These counts move charge from anions to cations, so they compare only between sites with like neighbours, and to about 0.03 electron. In our tests an imbalance of under 0.2 electron followed the gradient poorly. In a few test crystals an s electron was worth about −19 mm/s of shift, and a p electron +1."]}, "run_times": {"this_property": ["r²SCAN+rVV10 single point with electric field gradients (30 atoms, 64 k-points, spin-polarised): 5.9 min on 16 vCPUs (Intel Xeon).", "r²SCAN+rVV10 single point (30 atoms, 64 k-points, spin-polarised): 7.4 min on 16 vCPUs (Intel Xeon).", "Together these used 3.6 vCPU-hours."]}}